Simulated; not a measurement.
{"formula": "ZrCl4", "space_group": "Pca2_1", "property": "spontaneous polarisation and its reversal", "method": {"name": "r²SCAN+rVV10, by the Berry phase along a path from a relaxed non-polar structure, at 0 K", "program": "The DFT code, with our own scripts for that structure, the path, the branch and the barrier", "known_error": "In our tests on 22 ferroelectric phases, the polarisation at 0 K was typically 28% from the one measured at finite temperature and usually too high, by half or more in all five with barriers under 5 meV per atom. At worst it was 6.6 times the measured one in SrBi₂Ta₂O₉ and 3.5 times in Sn₂P₂S₆, or 1.9 and 2.3 times other published values, which we took up only after seeing those misses. No measurement tests the barrier or the field."}, "notes": ["The reference was relaxed with its symmetry held, and is given with its own axes, origin and order of sites.", "The reference is the top of the path. Another route could be easier.", "Of six far references that were found, DFT was given only the two that a learned potential, PET-OMat, chose after relaxing each itself. No value here is the potential's.", "References were sought only in the crystal's primitive cell. An antipolar order that needs a larger cell wasn't tried, and could lie far lower, even below the crystal.", "The remaining notes are on the crystal's structure and ground state.", "The gap of a halide in r²SCAN+rVV10 is typically 25 to 35% too narrow, by our tests."], "caution": "Some of these results are doubtful; see the notes after them.", "values": {"spontaneous_polarisation_μC_per_cm2": 0, "switching_barrier_upper_bound_meV_per_atom": 3.0, "polar_well_depth_upper_bound_meV_per_atom": 3.0, "ideal_switching_field_upper_bound_MV_per_cm": null, "reference_band_gap_eV": 4.02, "reference_energy_above_the_crystal_meV_per_atom": 3.0, "reference_structure": {"space_group": "Pcca", "cell": {"a": 12.05, "b": 7.379, "c": 6.184}, "sites": [["Zr", "4c", 0, 0.167, 0.25], ["Cl", "8f", 0.114, 0.1089, 0.5801], ["Cl", "8f", 0.1275, 0.367, 0.0992]]}}, "structure": {"cell": {"a": 6.217, "b": 7.328, "c": 11.905}, "sites": [["Zr", "4a", 0.0782, 0.1671, 0], ["Cl", "4a", 0.0751, 0.6332, 0.3711], ["Cl", "4a", 0.0915, 0.111, 0.3852], ["Cl", "4a", 0.226, 0.3711, 0.128], ["Cl", "4a", 0.2494, 0.8918, 0.6164]], "relaxed_in": "r²SCAN+rVV10", "starting_structure": "a calculated one from the Open Quantum Materials Database"}, "ground_state": {"method": "r²SCAN+rVV10", "program": "dft", "energy_above_hull_meV_per_atom": 0, "magnetic_order": "none"}, "notes_on_the_results": {"notes": ["The polarisation is under 0.3 μC/cm², which the calculation doesn't resolve, and is given as 0. The polarisation is the change from the reference, a non-polar structure halfway to the reversed crystal, on the one branch that the Berry phase follows over 8 points of a path from there to the crystal, which are interpolated and not relaxed. It is the charge that this route carries, and one that moves other atoms, or turns whole molecules, can give another size or the opposite sign.", "No switching field is given, since the polarisation is under 1 μC/cm².", "The path has a gap at every point that was calculated.", "The search went on to far references, which take a large shear, or a shift of over 1.2 Å for some atom or 0.56 Å as a root mean square. Their paths' values are printed only for comparison, since a real crystal may well not switch by so long a route.", "A far one, in space group C222_1, lies 77.1 meV per atom above the crystal. Its unrelaxed path's barrier is 77.1 meV per atom, and it carries 0.0 μC/cm².", "A far one, in space group Cmce, lies 67.2 meV per atom above the crystal. Its unrelaxed path's barrier is 174 meV per atom, and it carries 0.0 μC/cm²."]}, "run_times": {"this_property": ["r²SCAN+rVV10 relaxation, 8 runs (20 atoms): from 7 s (16 k-points, 2 steps) to 17 s (16 k-points, 10 steps) on 16 vCPUs (AMD EPYC), summing to 93 s.", "r²SCAN+rVV10 single point with band energies, 5 runs: from 6 s (10 atoms, 32 k-points, bands at 57 k-points) to 13 s (20 atoms, 16 k-points, bands at 30 k-points) on 16 vCPUs (AMD EPYC), summing to 57 s.", "r²SCAN+rVV10 single point with band energies, 3 runs: from 7 s (10 atoms, 32 k-points, bands at 8 k-points) to 14 s (20 atoms, 18 k-points, bands at 8 k-points) on 4 vCPUs (AMD EPYC), summing to 32 s.", "r²SCAN+rVV10 single point with Berry-phase polarisation, 9 runs (20 atoms, 48 k-points): 19 to 27 s each on 4 vCPUs (AMD EPYC), summing to 3.8 min.", "r²SCAN+rVV10 single point with Berry-phase polarisation, 20 runs (20 atoms): from 9 s (90 k-points) to 16 s (48 k-points) on 16 vCPUs (AMD EPYC), summing to 4.2 min.", "The learned potential PET-OMat, screening of polarisation-switching paths (20 atoms, 6 paths): 55 s on 4 vCPUs (AMD EPYC).", "r²SCAN+rVV10 single point (10 atoms, 160 k-points): 11 s on 4 vCPUs (AMD EPYC).", "Together these used 2.2 vCPU-hours."]}}